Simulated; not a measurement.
{"material": "AuSn on Si(110)", "family": "metallic compounds on silicon and germanium", "design": {"semiconductor": "Si", "face": "(110)", "contact": "AuSn"}, "name": "AuSn on Si(110)", "semiconductor": "Si", "semiconductor_face": "(110)", "contact": "AuSn", "contact_structure": "relaxed from COD 1510301", "contact_space_group": "P6_3/mmc", "spin": "none, so any magnetic order is left out", "terminating_element": null, "segregated_element": null, "method": "Periodic cells of alternating semiconductor and contact, each with two interfaces and its own orientation of the contact, which takes the strain. The learned potential PET-MAD chose each cell's endings and arrangement. Our DFT code then relaxed all but the semiconductor's middle in r²SCAN (PAW, 480 eV). A barrier joins r²SCAN's Fermi level to the bulk's HSE06 band edges through the electrostatic potential in that middle, with spin–orbit coupling in the valence edge. It and the interface energy are means of the cell's two interfaces. The interface energy is against the bulk semiconductor and the strained contact, whose strain energy is the learned potential's, at the chemical potentials given, which are in the middle of any range that is left free, and against the pure element for any added atoms. That with no reservoir has each cell at the potentials that favour it least, of those that the two crystals allow. A relaxation has settled once its forces are under 0.12 eV/Å and the next step promises under 0.03 eV, or once they are under 0.35 eV/Å and two steps have gained under 0.03 eV.", "check_against_measurements": {"summary": "This method failed its comparison with measurements on such contacts. Against published barriers of 12 compound contacts on Si and Ge, half of them sputtered nitrides and most with one reading, it was 0.30 eV off (root mean square). The difference between two contacts was 0.36 eV off, which is worse than the 0.26 eV of predicting none, and had the right sign in only 7 of 18 pairs that differ by 0.2 eV or more. Three of the nitrides, including the worst miss, had an amorphous layer at the interface, which the calculation lacks, but it fails without them too. SiGe and interface energies are unchecked. So these values are this method's, and aren't known to be a real contact's.", "properties": {}}, "notes": ["with one cell, the barrier is that of the arrangement found, and another search could give a different one", "every interface is clean and at 0 K; the search lets the outer 3 to 4 Å of each crystal mix, which for a reactive metal can take up most or all of the contact, as that may be only 11 Å thick", "the search is short and can miss the lowest arrangement, and the barriers have no image lowering or band bending", "the k-mesh is shifted to leave out the zone's centre, so states at a band's very edge aren't sampled; a negative barrier means that the Fermi level lies in the band, and its size is rough", "VASP supplied the band edges' small steps from the k-mesh to the true extrema, and the spin–orbit shift"], "electron_barrier_eV": 0.86, "hole_barrier_eV": 0.26, "hse06_band_gap_eV": 1.12, "interface_energy_J_per_m2": 0.69, "interface_energy_with_no_reservoir_J_per_m2": 0.75, "values_are": "means over the cells", "cells_without_a_result": 0, "barrier_standard_error_eV": 0.14, "barrier_standard_error_is": "from the 0.14 eV by which such a contact's cells usually scatter", "chemical_potentials_against_the_elements_eV": {"Si": 0.0, "Au": -0.19, "Sn": -0.19}, "cells": [{"contact_face": "(0001)", "contact_strains_percent": [2.0, -0.1], "area_angstrom2": 83.7, "formula": "Au23Si104Sn26", "electron_barrier_eV": 0.86, "hole_barrier_eV": 0.26, "interface_energy_J_per_m2": 0.69, "k_mesh": [4, 4, 1], "largest_force_eV_per_angstrom": 0.047, "relaxation_settled": true, "thickest_mixed_layer_angstrom": 0.0, "contact_atoms": 49, "contact_atoms_over_3.6_angstrom_from_the_semiconductors": 35, "structure_from_the_learned_potential": {"lattice_angstrom": [[-7.693, 0.0, 0.0], [-3.846, -10.879, 0.0], [1.904, -4.147, 39.689]], "species": ["Sn", "Sn", "Sn", "Sn", "Sn", "Au", "Au", "Sn", "Sn", "Au", "Au", "Sn", "Si", "Si", "Si", "Si", "Si", "Si", "Si", "Si", "Si", "Si", "Si", "Si", "Si", "Si", "Si", "Si", "Si", "Si", "Si", "Si", "Si", "Si", "Si", "Si", "Si", "Si", "Si", "Si", "Si", "Si", "Si", "Si", "Si", "Si", "Si", "Si", "Si", "Si", "Si", "Si", "Si", "Si", "Si", "Si", "Si", "Si", "Si", "Si", "Si", "Si", "Si", "Si", "Si", "Si", "Si", "Si", "Si", "Si", "Si", "Si", "Si", "Si", "Si", "Si", "Si", "Si", "Si", "Si", "Si", "Si", "Si", "Si", "Si", "Si", "Si", "Si", "Si", "Si", "Si", "Si", "Si", "Si", "Si", "Si", "Si", "Si", "Si", "Si", "Si", "Si", "Si", "Si", "Si", "Si", "Si", "Si", "Si", "Si", "Si", "Si", "Si", "Si", "Si", "Si", "Sn", "Au", "Au", "Sn", "Sn", "Au", "Au", "Sn", "Sn", "Sn", "Sn", "Sn", "Au", "Au", "Au", "Au", "Au", "Sn", "Sn", "Sn", "Sn", "Sn", "Au", "Au", "Au", "Au", "Au", "Sn", "Sn", "Sn", "Sn", "Sn", "Au", "Au", "Au", "Au", "Au"], "cartesian_positions_angstrom": [[-9.069, -4.389, -16.126], [-5.256, -2.258, -15.814], [-1.26, -0.012, -15.844], [-8.928, -8.734, -15.526], [-4.974, -6.583, -15.867], [-7.652, -6.479, -14.144], [-4.134, -0.227, -13.958], [-3.816, -5.335, -13.537], [-6.337, -3.874, -13.602], [-5.504, -9.832, -13.419], [-1.433, -4.07, -13.457], [-10.482, -10.184, -13.139], [-3.796, -1.262, -11.77], [-7.74, -6.985, -11.774], [-5.784, -8.302, -11.597], [-1.817, -2.566, -11.641], [-3.911, -6.885, -11.445], [-9.716, -8.256, -11.471], [-5.712, -2.602, -11.426], [-7.568, -1.199, -11.428], [-7.71, -5.487, -9.819], [-1.887, -4.021, -9.727], [-3.82, -5.408, -9.625], [-7.677, -10.898, -9.701], [-5.779, -4.109, -9.636], [-5.778, -9.512, -9.584], [-9.59, -9.523, -9.52], [-3.838, -10.825, -9.484], [-7.684, -6.747, -7.77], [-1.917, -2.748, -7.72], [-3.824, -6.775, -7.694], [-3.846, -1.388, -7.758], [-5.779, -2.751, -7.698], [-5.77, -8.12, -7.692], [-9.585, -8.125, -7.652], [-7.696, -1.384, -7.646], [-9.6, -9.521, -5.76], [-5.777, -9.508, -5.779], [-5.765, -4.082, -5.761], [-1.92, -4.079, -5.775], [-7.689, -5.436, -5.792], [-3.842, -5.436, -5.76], [-3.84, -0.023, -5.804], [-0.001, 0.01, -5.755], [-7.693, -6.8, -3.846], [-3.846, -6.8, -3.846], [-3.846, -1.36, -3.846], [-7.693, -1.36, -3.846], [-5.77, -2.72, -3.846], [-1.923, -2.72, -3.846], [-5.77, -8.159, -3.846], [-9.616, -8.159, -3.846], [-5.77, -4.08, -1.923], [-1.923, -4.08, -1.923], [-5.77, -9.519, -1.923], [-9.616, -9.519, -1.923], [-3.846, 0.0, -1.923], [0.0, 0.0, -1.923], [-3.846, -5.44, -1.923], [-7.693, -5.44, -1.923], [-3.846, -1.36, 0.0], [-7.693, -1.36, 0.0], [-3.846, -6.8, 0.0], [-7.693, -6.8, 0.0], [-5.77, -8.159, 0.0], [-9.616, -8.159, 0.0], [-1.923, -2.72, 0.0], [-5.77, -2.72, 0.0], [-5.77, -9.519, 1.923], [-9.616, -9.519, 1.923], [-1.923, -4.08, 1.923], [-5.77, -4.08, 1.923], [-3.846, -5.44, 1.923], [-7.693, -5.44, 1.923], [0.0, 0.0, 1.923], [-3.846, 0.0, 1.923], [-3.846, -6.8, 3.846], [-7.693, -6.8, 3.846], [-7.693, -1.36, 3.846], [-3.846, -1.36, 3.846], [-1.923, -2.72, 3.846], [-5.77, -2.72, 3.846], [-9.616, -8.159, 3.846], [-5.77, -8.159, 3.846], [-1.93, -4.058, 5.803], [-5.768, -4.09, 5.755], [-9.62, -9.523, 5.792], [-5.774, -9.523, 5.761], [-0.004, 0.003, 5.76], [-3.849, 0.001, 5.773], [-7.709, -5.437, 5.76], [-3.84, -5.451, 5.779], [-7.723, -6.833, 7.651], [-5.766, -2.694, 7.645], [-3.844, -6.84, 7.691], [-7.684, -1.329, 7.696], [-5.791, -8.182, 7.693], [-1.924, -2.691, 7.755], [-3.851, -1.33, 7.719], [-9.623, -8.212, 7.769], [-5.777, -4.133, 9.484], [-7.717, -5.435, 9.518], [-3.838, -5.446, 9.578], [-11.53, -10.852, 9.634], [-1.938, -4.061, 9.697], [-5.795, -9.55, 9.624], [-3.882, -0.057, 9.724], [-9.6, -9.473, 9.818], [-5.896, -2.884, 11.431], [-7.75, -1.481, 11.422], [-7.592, -6.704, 11.466], [-5.701, -8.072, 11.444], [-3.954, -1.517, 11.635], [-3.826, -6.658, 11.591], [-9.566, -7.976, 11.771], [-1.974, -2.819, 11.764], [-6.833, -4.777, 13.144], [-4.34, -0.013, 13.452], [-4.118, -5.136, 13.418], [-7.133, -0.212, 13.602], [-5.803, -9.631, 13.521], [-1.646, -3.851, 13.959], [-9.663, -8.492, 14.137], [-4.694, -8.402, 15.884], [-8.427, -6.234, 15.526], [-4.574, -4.089, 15.844], [-0.557, -1.832, 15.801], [-8.297, -10.596, 16.124], [-1.972, -4.068, 16.882], [-5.772, -1.957, 17.054], [-5.728, -10.686, 17.167], [-9.806, -8.399, 16.931], [-6.001, -6.228, 16.916], [-3.254, -1.96, 18.536], [-10.936, -10.688, 18.487], [-7.105, -8.443, 18.391], [-3.315, -6.188, 18.302], [-7.16, -4.099, 18.403], [-1.96, -4.124, 19.843], [-5.852, -2.01, 19.913], [-5.835, -10.656, 19.988], [-9.624, -8.46, 19.699], [-5.762, -6.236, 19.781], [-0.6, -2.058, 21.387], [-8.352, -10.684, 21.299], [-4.518, -8.433, 21.198], [-8.36, -6.289, 21.161], [-4.453, -4.149, 21.292], [-1.955, -4.172, 22.798], [-5.612, -2.02, 22.78], [-5.65, -10.727, 22.752], [-9.736, -8.452, 22.522], [-5.846, -6.292, 22.643]]}, "structure_relaxed_in_r2scan": {"lattice_angstrom": [[-7.693, 0.0, 0.0], [-3.846, -10.879, 0.0], [1.948, -4.175, 39.721]], "species": ["Sn", "Sn", "Sn", "Sn", "Sn", "Au", "Au", "Sn", "Sn", "Au", "Au", "Sn", "Si", "Si", "Si", "Si", "Si", "Si", "Si", "Si", "Si", "Si", "Si", "Si", "Si", "Si", "Si", "Si", "Si", "Si", "Si", "Si", "Si", "Si", "Si", "Si", "Si", "Si", "Si", "Si", "Si", "Si", "Si", "Si", "Si", "Si", "Si", "Si", "Si", "Si", "Si", "Si", "Si", "Si", "Si", "Si", "Si", "Si", "Si", "Si", "Si", "Si", "Si", "Si", "Si", "Si", "Si", "Si", "Si", "Si", "Si", "Si", "Si", "Si", "Si", "Si", "Si", "Si", "Si", "Si", "Si", "Si", "Si", "Si", "Si", "Si", "Si", "Si", "Si", "Si", "Si", "Si", "Si", "Si", "Si", "Si", "Si", "Si", "Si", "Si", "Si", "Si", "Si", "Si", "Si", "Si", "Si", "Si", "Si", "Si", "Si", "Si", "Si", "Si", "Si", "Si", "Sn", "Au", "Au", "Sn", "Sn", "Au", "Au", "Sn", "Sn", "Sn", "Sn", "Sn", "Au", "Au", "Au", "Au", "Au", "Sn", "Sn", "Sn", "Sn", "Sn", "Au", "Au", "Au", "Au", "Au", "Sn", "Sn", "Sn", "Sn", "Sn", "Au", "Au", "Au", "Au", "Au"], "cartesian_positions_angstrom": [[-9.113, -4.338, -16.152], [-5.311, -2.255, -15.799], [-1.237, 0.011, -15.829], [-8.981, -8.732, -15.463], [-5.013, -6.572, -15.848], [-7.63, -6.452, -14.125], [-4.122, -0.29, -13.951], [-3.825, -5.356, -13.523], [-6.356, -3.897, -13.581], [-5.54, -9.832, -13.384], [-1.475, -4.051, -13.469], [-10.506, -10.18, -13.151], [-3.791, -1.271, -11.747], [-7.73, -6.991, -11.764], [-5.773, -8.292, -11.572], [-1.806, -2.564, -11.63], [-3.89, -6.893, -11.436], [-9.705, -8.268, -11.478], [-5.702, -2.617, -11.413], [-7.557, -1.204, -11.441], [-7.708, -5.495, -9.823], [-1.876, -4.023, -9.722], [-3.812, -5.404, -9.627], [-7.679, -10.899, -9.694], [-5.78, -4.119, -9.625], [-5.776, -9.521, -9.578], [-9.586, -9.522, -9.519], [-3.833, -10.828, -9.493], [-7.686, -6.752, -7.772], [-1.914, -2.749, -7.72], [-3.819, -6.776, -7.699], [-3.844, -1.393, -7.759], [-5.778, -2.752, -7.695], [-5.769, -8.119, -7.7], [-9.582, -8.13, -7.651], [-7.694, -1.384, -7.65], [-9.6, -9.523, -5.76], [-5.775, -9.506, -5.783], [-5.764, -4.083, -5.761], [-1.919, -4.082, -5.775], [-7.687, -5.438, -5.796], [-3.841, -5.439, -5.765], [-3.839, -0.022, -5.806], [-0.001, 0.01, -5.758], [-7.693, -6.8, -3.846], [-3.846, -6.8, -3.846], [-3.846, -1.36, -3.846], [-7.693, -1.36, -3.846], [-5.77, -2.72, -3.846], [-1.923, -2.72, -3.846], [-5.77, -8.159, -3.846], [-9.616, -8.159, -3.846], [-5.77, -4.08, -1.923], [-1.923, -4.08, -1.923], [-5.77, -9.519, -1.923], [-9.616, -9.519, -1.923], [-3.846, 0.0, -1.923], [0.0, 0.0, -1.923], [-3.846, -5.44, -1.923], [-7.693, -5.44, -1.923], [-3.846, -1.36, 0.0], [-7.693, -1.36, 0.0], [-3.846, -6.8, 0.0], [-7.693, -6.8, 0.0], [-5.77, -8.159, 0.0], [-9.616, -8.159, 0.0], [-1.923, -2.72, 0.0], [-5.77, -2.72, 0.0], [-5.77, -9.519, 1.923], [-9.616, -9.519, 1.923], [-1.923, -4.08, 1.923], [-5.77, -4.08, 1.923], [-3.846, -5.44, 1.923], [-7.693, -5.44, 1.923], [0.0, 0.0, 1.923], [-3.846, 0.0, 1.923], [-3.846, -6.8, 3.846], [-7.693, -6.8, 3.846], [-7.693, -1.36, 3.846], [-3.846, -1.36, 3.846], [-1.923, -2.72, 3.846], [-5.77, -2.72, 3.846], [-9.616, -8.159, 3.846], [-5.77, -8.159, 3.846], [-1.931, -4.058, 5.805], [-5.77, -4.09, 5.756], [-9.622, -9.522, 5.795], [-5.776, -9.52, 5.763], [-0.006, 0.004, 5.761], [-3.851, 0.002, 5.774], [-7.709, -5.436, 5.759], [-3.841, -5.453, 5.783], [-7.729, -6.829, 7.65], [-5.77, -2.698, 7.648], [-3.848, -6.841, 7.698], [-7.686, -1.328, 7.694], [-5.799, -8.182, 7.696], [-1.926, -2.687, 7.756], [-3.858, -1.332, 7.718], [-9.625, -8.208, 7.771], [-5.786, -4.13, 9.491], [-7.726, -5.437, 9.518], [-3.842, -5.438, 9.576], [-11.532, -10.839, 9.622], [-1.94, -4.06, 9.69], [-5.806, -9.554, 9.624], [-3.896, -0.056, 9.718], [-9.603, -9.465, 9.82], [-5.912, -2.875, 11.437], [-7.767, -1.464, 11.408], [-7.608, -6.691, 11.478], [-5.729, -8.063, 11.43], [-3.97, -1.515, 11.624], [-3.846, -6.667, 11.569], [-9.583, -7.969, 11.759], [-1.986, -2.808, 11.741], [-6.814, -4.773, 13.15], [-4.31, -0.03, 13.463], [-4.091, -5.132, 13.384], [-7.125, -0.183, 13.577], [-5.806, -9.604, 13.512], [-1.661, -3.806, 13.938], [-9.699, -8.513, 14.117], [-4.668, -8.391, 15.856], [-8.39, -6.227, 15.449], [-4.608, -4.097, 15.821], [-0.518, -1.824, 15.784], [-8.265, -10.623, 16.145], [-1.991, -4.099, 16.849], [-5.78, -1.975, 17.123], [-5.691, -10.691, 17.186], [-9.776, -8.407, 16.928], [-6.007, -6.239, 16.945], [-3.25, -1.978, 18.551], [-10.947, -10.71, 18.548], [-7.141, -8.468, 18.387], [-3.334, -6.191, 18.322], [-7.216, -4.094, 18.4], [-1.95, -4.125, 19.855], [-5.801, -2.038, 19.948], [-5.838, -10.641, 19.998], [-9.606, -8.485, 19.714], [-5.792, -6.214, 19.766], [-0.564, -2.058, 21.385], [-8.299, -10.666, 21.325], [-4.486, -8.422, 21.162], [-8.34, -6.274, 21.164], [-4.375, -4.158, 21.312], [-1.902, -4.151, 22.858], [-5.582, -2.019, 22.772], [-5.655, -10.726, 22.784], [-9.741, -8.45, 22.526], [-5.803, -6.28, 22.59]]}}], "notes_on_the_results": {"notes": ["the search could add or remove atoms at the chemical potentials given, as if from a reservoir, and the interface energy includes what that gained; had the two crystals been their only source, with pure elements left over, the same cells would give 0.75 J/m², or less if those elements reacted in turn"]}, "run_times": ["structure search with the learned potential PET-MAD (153 atoms): 773 s on 16 vCPUs (AMD EPYC).", "r²SCAN relaxation in our DFT code (153 atoms): 108 s on 16 vCPUs (AMD EPYC).", "r²SCAN single point in our DFT code (153 atoms): 689 s on 16 vCPUs (AMD EPYC)."]}